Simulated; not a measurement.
{"material": "amorphous ZnSnO₃", "defect": "Cl in place of O", "method": "These results are calculated by density functional theory, in the hybrid HSE06 unless a key names another functional. The film is modelled by 6 periodic cells, with no surface, which were chosen from 8 for a low energy and a wide gap. First the learned potential PET-MAD-S 1.6 quenched them from the melt at about 60 K/ps, with springs to keep hot anions from pairing. r²SCAN then aged each by keeping whichever of over 100 local disturbances lowered it, and r²SCAN+rVV10 relaxed it to zero stress. Plain r²SCAN then relaxed its atoms once more. Each site is a random O atom of a cell. The film only relaxes about the defect, and isn't melted or annealed with it, so an impurity that was there during growth may be bonded otherwise. Our plane-wave PAW DFT code relaxed each charge at fixed volume and spin, first in r²SCAN (500 eV) from distorted starts and from the neighbouring charges' structures, and then in HSE06 (450 eV) from the best of those, at the k-point (¼, ¼, ¼), with Γ too for the band edges. Spin–orbit coupling and zero-point motion are left out. Charged cells have Kumagai and Oba's correction, and vertical levels that of Gake et al., both in our own code, with the film's dielectric constants from perturbation theory in r²SCAN, at Γ in one to three of its cells.", "known_error": "In our tests, mostly on vacancies, H and main-group guests in oxides and nitrides, a site's thermodynamic level in HSE06 moved by 0.05 eV in VASP at the same structures (root mean square), by 0.2 in a cell four times as large, and by 0.2 with 60% more starts, which moved a mean of six sites by 0.1. Most hardly moved, and a few by 1 eV or more. Those starts moved HSE06's vertical levels by 0.4 eV, and formation energies in both HSE06 and r²SCAN by 0.2, apart from two sites in Si₃N₄. Where we compared them, HSE06's gaps of such cells lay from about 1.5 eV under measured ones (SiO₂ and AlN) to about 1 over (Nb₂O₅), so whether a level near an edge is in a real film's gap isn't settled.", "check_against_measurements": "In HSE06, eleven vertical levels in amorphous oxides were 0.9 eV from measured absorption, photoemission and detrapping energies (root mean square), which misses our bar of 0.6, though an absorption also has the attraction that these leave out. The error in a change was 1.2 eV, against 2.1 for predicting none. HSE06's thermodynamic levels in two silicate glasses failed against redox potentials in melts: under 80% of pairs were in order, and changes were worse than predicting none. A melt compensates each charge and these cells don't, and the errors follow the defect's charge, by about 1 eV for each unit.", "definitions": "A level is the Fermi level at which two relaxed charges are equal in energy, whatever barrier lies between them. A vertical level keeps the atoms of its first charge, and has no attraction between electron and hole. Each method's edges are its own highest filled and lowest empty levels of the same cell with nothing added. They can be tail states, and they and the film's own traps can lie on the miscoordinated atoms that a fast quench leaves. U is the level at which a charge gains an electron less that at which it loses one. It is given only at sites where every carrier is on or beside the defect, so its mean needn't be the difference of the mean levels. A carrier counts as spread if under about half of it lies in a sphere of 15 atoms' volume. So small a cell can't hold a shallow, hydrogen-like state. A state with no unpaired electron is spin-restricted. Each method has its own state of each charge, which is the lowest that it found, except that one with a spread carrier has to be 0.7 eV lower to count, and one with a carrier trapped elsewhere 0.5 eV. Charges that weren't tried can be lower, as the film itself can trap further carriers. A bond is any contact within 0.45 Å of the covalent radii's sum that no third atom bridges at over 80°. Formation energies have the Fermi level at the method's own valence edge, and exchange atoms with Cl₂ molecules and O₂ molecules. They leave out what the glass itself gained, where undoing the defect shows a gain. An atom's spin or share is that in its Voronoi cell.", "charges_tried": ["+1", "0", "−1"], "site": "2 of 6", "place_angstrom": [5.51, -0.72, 8.87], "bonds_of_the_O_that_was_there_in_r2scan": "Zn at 1.94, Sn at 2.00, Zn at 2.05 Å", "the_host_cells_atoms_by_number_of_bonds_in_r2scan": {"O": {"3": 45, "4": 18}, "Sn": {"5": 6, "6": 15}, "Zn": {"3": 1, "4": 16, "5": 4}}, "structure_before_relaxing_made_from_the_r2scan_host": {"lattice_angstrom": [[10.832, 0.157, 0.045], [0.161, 10.828, 0.126], [0.05, 0.124, 10.786]], "positions_angstrom": {"O1": [7.28, -0.57, 0.47], "O2": [10.28, 3.53, 4.04], "O3": [2.62, 6.85, 2.33], "O4": [10.74, 2.54, 8.62], "O5": [5.34, 1.03, 0.39], "O6": [4.28, 2.23, 5.21], "O7": [0.46, 10.65, 7.97], "O8": [9.92, 6.3, 5.51], "O9": [4.39, 8.04, 4.31], "O10": [1.92, 6.47, 4.87], "O11": [2.83, 9.47, 8.55], "O12": [0.17, 2.83, 1.3], "O13": [7.66, 4.17, 1.11], "O14": [9.12, 6.74, 0.62], "O15": [7.57, 5.59, 3.53], "O16": [1.75, 1.35, 4.8], "O17": [0.41, 8.41, 3.28], "O18": [4.75, 5.29, 4.32], "O19": [4.87, 3.87, 10.19], "O20": [6.71, 4.65, 6.32], "O21": [9.94, 0.94, 10.78], "O22": [2.7, 4.18, 1.03], "O23": [7.06, 5.13, 9.09], "O24": [1.08, 6.51, 10.76], "O25": [10.76, 5.83, 2.49], "O26": [5.93, 1.9, 8.03], "O27": [9.7, 0.95, 5.51], "O28": [4.84, 3.27, 2.33], "O29": [9.82, 4.44, -0.44], "O30": [8.26, 7.7, 7.91], "O31": [2.02, 3.95, 3.64], "O32": [3.64, 6.99, 9.78], "O33": [3.99, 10.4, 5.9], "O34": [1.18, 4.23, 6.24], "O35": [2.93, 9.92, 3.08], "O36": [1.48, 7.09, 7.54], "O37": [-1.18, 8.91, 6.09], "O38": [4.21, 9.32, 0.66], "O39": [2.71, 1.56, 2.23], "O40": [9.89, 5.79, 8.17], "O41": [9.67, 9.1, 1.05], "O42": [6.54, 8.41, 2.37], "O43": [10.62, 8.41, 9.11], "O44": [4.95, 7.73, 7.36], "O45": [5.39, 0.21, 3.29], "O46": [6.78, 7.31, 10.35], "O47": [8.55, 10.86, 8.56], "O48": [5.07, 6.04, 1.7], "O49": [1.81, 4.07, 9.32], "O50": [3.94, 4.8, 7.3], "O51": [1.45, 9.39, 5.44], "O52": [8.63, 10.2, 3.62], "O53": [1.51, 9.02, 11.17], "O54": [6.7, 10.35, 6.12], "O55": [0.16, 11.2, 2.95], "O56": [2.75, 1.19, 10.45], "O57": [2.77, 1.43, 7.46], "O58": [6.71, 7.42, 5.26], "O59": [8.24, 1.8, 1.86], "O60": [7.07, 2.43, 4.32], "O61": [7.81, 2.42, 9.65], "O62": [8.64, 2.92, 6.92], "Sn63": [5.4, 8.87, 5.83], "Sn64": [10.45, 10.08, 4.61], "Sn65": [9.1, 2.76, 0.29], "Sn66": [3.53, 0.73, 3.95], "Sn67": [3.55, 4.93, 2.71], "Sn68": [5.7, 10.12, 1.67], "Sn69": [0.89, 2.21, 3.1], "Sn70": [9.3, 10.88, 1.84], "Sn71": [7.09, 3.52, 8.0], "Sn72": [5.95, 6.79, 3.45], "Sn73": [2.37, 8.17, 3.92], "Sn74": [1.81, 7.9, 9.37], "Sn75": [9.7, 1.3, 7.5], "Sn76": [2.15, 10.49, 6.96], "Sn77": [0.85, 4.44, 0.28], "Sn78": [6.75, 0.69, 9.56], "Sn79": [0.47, 5.12, 4.43], "Sn80": [0.2, 7.51, 1.44], "Sn81": [3.96, 2.6, 11.47], "Sn82": [10.29, 7.51, 7.21], "Sn83": [8.54, 6.44, 9.51], "Zn84": [8.84, 2.72, 4.95], "Zn85": [5.46, 8.07, 9.18], "Zn86": [2.52, 2.88, 5.98], "Zn87": [5.37, 5.97, 6.77], "Zn88": [6.1, 5.05, 0.19], "Zn89": [3.61, 4.97, 9.21], "Zn90": [3.83, 7.4, 0.88], "Zn91": [5.63, 3.63, 4.93], "Zn92": [4.76, 1.12, 6.81], "Zn93": [10.32, 10.14, 9.84], "Zn94": [1.72, 2.03, 9.06], "Zn95": [7.82, 8.21, 0.88], "Zn96": [8.82, 5.42, 2.09], "Zn97": [2.51, 5.79, 6.59], "Zn98": [2.32, 10.43, 1.28], "Zn99": [7.88, -1.35, 7.1], "Zn100": [8.05, 5.95, 5.42], "Zn101": [3.93, 10.55, 9.74], "Zn102": [11.06, 4.34, 8.01], "Zn103": [6.79, 3.03, 2.44], "Zn104": [7.26, 11.3, 4.49], "Cl105": [5.51, -0.72, 8.87]}}, "gap_in_hse06_ev": 2.52, "gap_in_r2scan_ev": 1.28, "levels": [{"charges": "+1/0", "above_valence_edge_in_hse06_ev": null, "below_conduction_edge_in_hse06_ev": null, "notes_on_hse06": ["Here there is no value, as a carrier is spread over the cell at charge 0."]}, {"charges": "0/−1", "above_valence_edge_in_hse06_ev": null, "below_conduction_edge_in_hse06_ev": null, "notes_on_hse06": ["Here there is no value, as a carrier is spread over the cell at charge 0."]}, {"charges": "+1/−1", "above_valence_edge_in_hse06_ev": 3.03, "below_conduction_edge_in_hse06_ev": -0.52, "above_valence_edge_in_r2scan_ev": 2.13, "notes_on_hse06": ["Here it lies above the conduction edge, so charge −1 is at best metastable."]}], "states_in_hse06": [{"charge": "+1", "unpaired_electrons": 0, "lowest_of_the_charges_tried_at_fermi_levels": "throughout the gap", "formation_energy_in_hse06_ev": -0.75, "formation_energy_in_r2scan_ev": 0.1, "correction_included_in_hse06_ev": 0.2, "bonds_of_the_added_Cl": "Sn at 2.45, Zn at 2.50, Zn at 2.51 Å", "unpaired_electrons_tried_in_either_method": [0], "starts": {"HSE06": 1, "r²SCAN": 6}, "largest_force_ev_per_angstrom": 0.019, "relaxed_positions_of_atoms_that_moved_over_0.15_angstrom": {"O38": [4.3, 9.2, 0.63], "O44": [4.85, 7.53, 7.22], "O50": [3.82, 4.66, 7.21], "O56": [2.63, 1.25, 10.54], "Sn78": [6.84, 0.86, 9.67], "Zn85": [5.36, 7.46, 9.07], "Zn87": [5.15, 5.8, 6.39], "Zn89": [3.6, 4.82, 9.14], "Zn98": [1.87, 10.55, 1.56], "Zn101": [3.51, 10.41, 10.06], "Cl105": [5.44, -0.88, 8.64]}}, {"charge": "0", "unpaired_electrons": 1, "carriers": "some spread over the cell", "bonds_of_the_added_Cl": "Sn at 2.47, Zn at 2.51, Zn at 2.51 Å", "atoms_with_most_spin": [{"atom": "Sn78", "spin": 0.03, "from_the_added_atom_angstrom": 2.5, "bonds": "O at 1.98, O at 2.08, O at 2.10, O at 2.11, O at 2.12, Cl at 2.47 Å"}], "unpaired_electrons_tried_in_either_method": [1], "starts": {"HSE06": 3, "r²SCAN": 13}, "largest_force_ev_per_angstrom": 0.013, "relaxed_positions_of_atoms_that_moved_over_0.15_angstrom": {"O32": [3.57, 6.86, 9.76], "O38": [4.31, 9.18, 0.63], "O44": [4.84, 7.52, 7.22], "O50": [3.81, 4.64, 7.2], "O56": [2.61, 1.23, 10.56], "Sn78": [6.83, 0.87, 9.67], "Zn85": [5.36, 7.45, 9.06], "Zn87": [5.14, 5.8, 6.38], "Zn89": [3.6, 4.82, 9.14], "Zn98": [1.86, 10.57, 1.55], "Zn101": [3.5, 10.39, 10.07], "Cl105": [5.44, -0.89, 8.64]}}, {"charge": "−1", "unpaired_electrons": 0, "carriers": "on or beside the defect", "formation_energy_in_hse06_ev": 5.32, "formation_energy_in_r2scan_ev": 4.36, "correction_included_in_hse06_ev": 0.01, "bonds_of_the_added_Cl": "Zn at 2.32, Zn at 2.40, Sn at 2.82 Å", "other_minima": [{"uncorrected_energy_over_this_in_hse06_ev": 0.98, "unpaired_electrons": 2, "carriers": "some away from the defect"}], "unpaired_electrons_tried_in_either_method": [0, 2], "starts": {"HSE06": 2, "r²SCAN": 19}, "largest_force_ev_per_angstrom": 0.034, "relaxed_positions_of_atoms_that_moved_over_0.15_angstrom": {"O1": [7.41, -0.58, 0.67], "O3": [2.46, 7.01, 2.34], "O4": [10.75, 2.6, 8.82], "O5": [5.45, 1.33, 1.17], "O7": [0.49, 10.9, 7.87], "O11": [2.68, 9.46, 8.55], "O12": [0.51, 2.64, 1.19], "O13": [7.24, 4.16, 0.91], "O14": [8.79, 6.75, 0.34], "O15": [7.65, 5.79, 3.25], "O17": [0.41, 8.37, 3.48], "O19": [4.72, 3.79, 10.24], "O20": [6.79, 4.6, 5.87], "O21": [10.22, 0.67, 10.75], "O22": [2.69, 4.32, 1.13], "O23": [6.71, 5.22, 8.6], "O24": [0.89, 6.58, 10.76], "O26": [6.27, 2.09, 7.58], "O28": [4.73, 3.5, 2.52], "O29": [9.78, 4.45, 0.01], "O30": [8.16, 7.82, 7.93], "O32": [3.43, 6.91, 9.79], "O36": [1.27, 6.87, 7.64], "O38": [4.25, 9.5, 0.71], "O40": [9.57, 5.69, 8.23], "O41": [9.78, 8.92, 1.29], "O44": [4.68, 7.41, 7.03], "O45": [5.32, -0.1, 3.5], "O46": [6.32, 7.1, 10.28], "O47": [8.63, 11.05, 8.47], "O48": [4.84, 6.2, 1.78], "O49": [1.69, 4.16, 9.44], "O50": [3.78, 4.61, 7.21], "O53": [1.68, 8.99, 11.22], "O56": [2.86, 1.25, 10.53], "O59": [8.58, 1.87, 1.52], "O60": [7.12, 2.29, 3.96], "O61": [8.21, 2.72, 9.25], "O62": [9.01, 3.19, 6.63], "Sn65": [9.61, 2.51, -0.08], "Sn67": [3.44, 5.09, 2.83], "Sn71": [7.37, 3.73, 7.59], "Sn73": [2.36, 8.21, 4.07], "Sn75": [9.72, 1.51, 7.43], "Sn77": [0.83, 4.56, 0.52], "Sn78": [6.77, 1.25, 9.51], "Sn80": [0.45, 7.55, 1.62], "Sn81": [3.92, 2.68, 11.7], "Sn82": [10.13, 7.42, 7.27], "Sn83": [8.06, 6.46, 9.39], "Zn84": [8.82, 2.63, 4.7], "Zn85": [5.09, 7.44, 8.89], "Zn86": [2.62, 3.0, 6.02], "Zn87": [5.2, 5.66, 6.35], "Zn88": [5.78, 5.13, 0.26], "Zn89": [3.52, 4.82, 9.15], "Zn90": [3.75, 7.59, 0.85], "Zn91": [5.65, 3.51, 4.41], "Zn92": [4.8, 1.26, 6.77], "Zn93": [10.22, 10.22, 9.52], "Zn94": [1.85, 2.17, 9.13], "Zn96": [8.63, 5.27, 1.64], "Zn99": [7.96, -1.2, 7.08], "Zn100": [8.08, 6.0, 5.13], "Zn101": [3.75, 10.48, 9.8], "Zn102": [11.04, 4.47, 8.09], "Zn103": [6.81, 2.67, 1.98], "Cl105": [5.48, -1.06, 8.54]}}]}